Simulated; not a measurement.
{"formula": "K3CuCl5", "space_group": "I422", "property": "magnetic ordering temperature, exchange couplings and magnons", "method": {"name": "r²SCAN+U+rVV10 (U = 3 eV on Cu) fit to collinear orders' energies, with a classical Monte Carlo", "program": "The DFT code and UppASD 6.0.2", "known_error": "Our tests had too few crystals with such spins to give its error."}, "notes": ["These values belong to the calculated collinear order, which may well not be the real one, and another order would have others.", "The couplings are from the energies of collinear orders, with the relaxed crystal held. 12 runs were made, in cells of up to 36 atoms. The k-meshes have 15 to 27 points.", "Without a U, this fit gave KCuF₃ five times its measured temperature, so with spins on Cu its temperatures may be far too high.", "The Curie–Weiss temperature is much rougher than an ordering temperature, and can have the wrong sign where couplings compete.", "A coupling's neighbours are the number of such pairs that an atom of its first site has, on average.", "With the same couplings, quantum spins S would have mean-field and Curie–Weiss temperatures (S + 1)/S times as large as these classical ones.", "With a U the couplings and magnons may still be too strong. Classical spins order too low, which can hide that in the temperature.", "The remaining notes are on the crystal's structure and ground state.", "In our tests on five chlorides and bromides, the gap in r²SCAN with a U was up to 1.5 eV too narrow.", "r²SCAN+U+rVV10 can choose the wrong magnetic order, or give one to a crystal that really has none.", "With a U, an order of the d orbitals can distort a crystal far more than it really does."], "caution": "The crystal's structure or ground state is in some doubt; see the notes after the results.", "structure": {"cell": {"a": 8.246, "c": 14.232}, "sites": [["K", "2a", 0, 0, 0], ["K", "2b", 0, 0, 0.5], ["K", "8j", 0.1644, 0.6644, 0.25], ["Cu", "4c", 0, 0.5, 0], ["Cl", "4e", 0, 0, 0.281], ["Cl", "16k", 0.1188, 0.3319, 0.1021]], "relaxed_in": "r²SCAN+U+rVV10 (U = 3 eV on Cu)", "starting_structure": "a calculated one from the Alexandria database"}, "values": {"curie_temperature_K": 0.66, "mean_field_temperature_K": 1.0, "curie_weiss_temperature_K": 1.0, "model_keeps_the_order": true, "magnon_bandwidth_meV": 1.2, "spin_wave_stiffness_meV_Å2": 2.9, "exchange_stiffness_pJ_per_m": 0.0, "mean_spins_with_what_they_induce_μB": {"Cu": 1.0}, "chief_couplings": [{"pair": "Cu–Cu", "distance_Å": 5.83, "neighbours": 4, "J_meV": 0.07}, {"pair": "Cu–Cu", "distance_Å": 8.25, "neighbours": 2, "J_meV": -0.02}, {"pair": "Cu–Cu", "distance_Å": 9.2, "neighbours": 8, "J_meV": 0.0}]}, "ground_state": {"method": "r²SCAN+U+rVV10", "program": "dft", "energy_above_hull_meV_per_atom": 26, "magnetic_order": "ferromagnetic", "kind_of_order_is_decided_in_this_method": false}, "notes_on_the_results": {"notes": ["They are fitted to E = −Σ J e·e over pairs of unit vectors, so a positive J favours parallel spins. There are 5 couplings, out to 9.2 Å, which take in those of longer bonds. Of the couplings, 2 are too small to tell from none, and taken as none. The fit misses the energies by 0.01 meV per spin, where those energies span 0.31 meV per spin.", "All of one atom's couplings add up to: Cu +0.26 meV.", "In the model this order is stable against every small turn, so no spiral, canting or other order lies lower.", "The magnons are from linear spin-wave theory without anisotropy. Their stiffness is the geometric mean of three principal values that run from 1.8 to 3.7 meV Å².", "The remaining notes are on the crystal's structure and ground state.", "The crystal's relaxation moved far from the starting structure.", "The crystal's relaxation began in space group I4/mcm with 18 atoms in the primitive cell, and didn't keep that symmetry.", "The magnetic order is undecided, since the lowest states are too close to rank with confidence."]}, "run_times": {"this_property": ["r²SCAN+U+rVV10 single point, 10 runs (36 atoms, spin-polarised): from 15 s (18 k-points) to 31 s (15 k-points) on 16 vCPUs (Intel Xeon), summing to 4.1 min.", "r²SCAN+U+rVV10 single point, 2 runs (18 atoms, 3×3×3 k-mesh, spin-polarised): 47 to 51 s each on 4 vCPUs (Intel Xeon).", "UppASD, classical Heisenberg Monte Carlo temperature scan with the model's ground state and spin waves (2 spins and 14 couplings per cell, supercells of some thousands of spins): 15 s on 16 vCPUs (Intel Xeon).", "Together these used 76 vCPU-minutes."]}}